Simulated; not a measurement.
{"formula": "Na2SrHgSb2", "space_group": "Pmc2_1", "property": "orbital make-up of the electronic states", "method": {"name": "r²SCAN+rVV10, with Löwdin's projections of the states", "program": "our DFT code", "known_error": "In our tests on 61 crystals, our DFT code and VASP agreed within 0.05 eV on a centre and 1 point on a share nine times in ten, but another choice of orbitals often changes a share by 10 to 60% of itself, and typically moves a centre by 0.1 eV, or by 0.3 for an early metal's d and 0.7 for a metal's p."}, "notes": ["Our DFT code projects the states on free atoms' orbitals, made orthogonal by Löwdin's method, and our own script averages over energy, so counts and shares are approximate.", "A shell's centre is the mean energy of the middle 80% of its filled states, over all its element's atoms, and its marks are the means around their 10% and 90% points. Its count includes its share of the bonds, so a formally empty shell has one too.", "Energies are from the valence-band top, and states are counted down to −17 eV. A shell may have gaps between its marks, so its centre is a mean and needn't be a level. Weight in a distant band can pull a mark far out, and the centre too.", "The shares of the highest filled and the lowest empty state are means over any states that are degenerate with them. Those within 0.3 eV can differ, since a flatter band nearby can outweigh that state.", "The rest of the states lies in shells that aren't named, such as most elements' outer s, or in no orbital, as between the atoms. Most metals' empty p shells aren't projected on, so their neighbours' counts and shares take in part of that weight.", "The empty d shell of Sr is projected on for the shares, and not for the counts.", "The d shell of Sr is wide enough to take in part of the neighbours' states, so its weight in the filled states can be too high.", "These states are calculated without spin–orbit coupling, which would split Hg 5d and Sb 5p, and could mix or swap the make-up of the band edges.", "The remaining notes are on the crystal's structure and ground state.", "With spin–orbit coupling a gap in r²SCAN+rVV10 is usually too narrow, so it needn't be nearer the real one than the gap without."], "caution": "Some of these results are doubtful; see the notes after them.", "structure": {"cell": {"a": 4.741, "b": 9.076, "c": 8.077}, "sites": [["Na", "2a", 0, 0.1682, 0], ["Na", "2b", 0.5, 0.076, 0.3272], ["Sr", "2a", 0, 0.4451, 0.3735], ["Hg", "2b", 0.5, 0.3129, 0.7137], ["Sb", "2a", 0, 0.1531, 0.6173], ["Sb", "2b", 0.5, 0.3713, 0.0902]], "relaxed_in": "r²SCAN+rVV10", "starting_structure": "a calculated one from the Alexandria database"}, "values": {"filled_shells": {"Hg 5d": {"electrons_per_atom": 9.9, "centre_eV": -7.42, "lower_mark_eV": -8.0, "upper_mark_eV": -7.0}, "Sb 5s": {"electrons_per_atom": 1.8, "centre_eV": -8.96, "lower_mark_eV": -9.7, "upper_mark_eV": -5.7}, "Sb 5p": {"electrons_per_atom": 4.6, "centre_eV": -1.79, "lower_mark_eV": -4.1, "upper_mark_eV": -0.8}}, "shares_within_0.3_eV_of_the_valence_band_top_percent": {"Sb 5p": 88, "Sr 4d": 6, "Hg 5d": 3, "the rest": 3}, "shares_within_0.3_eV_of_the_conduction_band_bottom_percent": {"Sb 5p": 34, "Sb 5s": 15, "Sr 4d": 13, "Hg 5d": 1, "the rest": 36}, "shares_of_the_highest_filled_state_percent": {"Sb 5p": 93, "Hg 5d": 3, "Sr 4d": 2, "the rest": 2}, "shares_of_the_lowest_empty_state_percent": {"Sb 5p": 28, "Sb 5s": 20, "Sr 4d": 11, "Hg 5d": 2, "the rest": 39}}, "ground_state": {"method": "r²SCAN+rVV10", "program": "our DFT code", "energy_above_hull_meV_per_atom": 0, "magnetic_order": "none"}, "notes_on_the_results": {"notes": ["At the conduction-band bottom the band is so light that few k-points lie near it, so the shares within 0.3 eV of it may be off by 10 points.", "The remaining notes are on the crystal's structure and ground state.", "In r²SCAN+rVV10, a gap as narrow as this crystal's is often half the real one, or less."]}, "run_times": {"this_property": ["Our DFT code, r²SCAN+rVV10 single point with density of states, 2 runs (12 atoms, 96 k-points, 504-point k-mesh for the density of states): 51 to 85 s each on 16 vCPUs.", "Of these, the runs added for the analysis of the shells (methods run: r²SCAN+rVV10) used 14 vCPU-minutes.", "Of these, the runs added for the analysis of the band edges (methods run: r²SCAN+rVV10) used 23 vCPU-minutes.", "A calculation may also rest on runs that weren't added for it."]}}